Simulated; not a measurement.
{"formula": "C7H5FO2", "space_group": "P2_1/c", "property": "electric field gradients and quadrupole couplings", "method": {"name": "r²SCAN+rVV10", "program": "dft", "known_error": "In our tests on 74 crystals, 83 quadrupole couplings of various elements lay typically 10% from the measured ones, and within 25% four times in five, though small ones can be far off."}, "notes": ["The gradients are for atoms at rest. Vzz is the tensor's principal value of largest size. A coupling is the size of eQVzz/h, for the isotope's tabulated quadrupole moment Q (Stone, IAEA, INDC(NDS)-0833, 2021). A site's number counts its element's sites in the structure's order.", "Our tests had no ²H. Where water or a CH₃, NH₃ or NH₄ group turns, a measured coupling is an average, and can be far smaller.", "The remaining notes are on the crystal's structure and ground state.", "In a crystal of molecules, the gap in r²SCAN+rVV10 was typically 35 to 45% narrower than by G₀W₀ in our tests."], "caution": "Some of these results are doubtful; see the notes after them.", "structure": {"cell": {"a": 6.337, "b": 3.62, "c": 25.312, "beta": 103.29}, "sites": [["C", "4e", 0.0467, 0.4024, 0.3657], ["C", "4e", 0.057, 0.6776, 0.6877], ["C", "4e", 0.0584, 0.6679, 0.5932], ["C", "4e", 0.2646, 0.6736, 0.2], ["C", "4e", 0.2673, 0.6797, 0.104], ["C", "4e", 0.3662, 0.604, 0.1582], ["C", "4e", 0.3721, 0.5982, 0.0591], ["H", "4e", 0.0201, 0.108, 0.9486], ["H", "4e", 0.0246, 0.1242, 0.7798], ["H", "4e", 0.2074, 0.5218, 0.3751], ["H", "4e", 0.3485, 0.6098, 0.2413], ["H", "4e", 0.3469, 0.6588, 0.9827], ["O", "4e", 0.267, 0.7277, 0.0118], ["O", "4e", 0.4579, 0.5795, 0.9349], ["F", "4e", 0.4326, -0.0391, 0.3283]], "relaxed_in": "r²SCAN+rVV10", "starting_structure": "a measured one from the Crystallography Open Database"}, "values": {"sites": {"C1": {"Vzz_1e21_V_per_m2": 3.01, "asymmetry": 0.11}, "C2": {"Vzz_1e21_V_per_m2": 3.34, "asymmetry": 0.17}, "C3": {"Vzz_1e21_V_per_m2": 3.49, "asymmetry": 0.29}, "C4": {"Vzz_1e21_V_per_m2": 2.13, "asymmetry": 0.29}, "C5": {"Vzz_1e21_V_per_m2": -1.31, "asymmetry": 0.95}, "C6": {"Vzz_1e21_V_per_m2": -4.4, "asymmetry": 0.75}, "C7": {"Vzz_1e21_V_per_m2": 3.56, "asymmetry": 0.8}, "H1": {"Vzz_1e21_V_per_m2": 2.82, "asymmetry": 0.05, "isotope": "2H", "quadrupole_coupling_size_MHz": 0.195, "highest_NQR_line_MHz": 0.149}, "H2": {"Vzz_1e21_V_per_m2": 2.89, "asymmetry": 0.05, "isotope": "2H", "quadrupole_coupling_size_MHz": 0.2, "highest_NQR_line_MHz": 0.152}, "H3": {"Vzz_1e21_V_per_m2": 2.83, "asymmetry": 0.07, "isotope": "2H", "quadrupole_coupling_size_MHz": 0.196, "highest_NQR_line_MHz": 0.15}, "H4": {"Vzz_1e21_V_per_m2": 2.88, "asymmetry": 0.07, "isotope": "2H", "quadrupole_coupling_size_MHz": 0.199, "highest_NQR_line_MHz": 0.153}, "H5": {"Vzz_1e21_V_per_m2": 2.17, "asymmetry": 0.18, "isotope": "2H", "quadrupole_coupling_size_MHz": 0.15, "highest_NQR_line_MHz": 0.119}, "O1": {"Vzz_1e21_V_per_m2": 12.6, "asymmetry": 0.15, "Vzz_axis": "at 46° to the line to its nearest atom, an H", "isotope": "17O", "quadrupole_coupling_size_MHz": 7.78, "highest_NQR_line_MHz": 2.32}, "O2": {"Vzz_1e21_V_per_m2": -13.3, "asymmetry": 0.39, "Vzz_axis": "at 86° to its shortest bond (to C)", "isotope": "17O", "quadrupole_coupling_size_MHz": 8.24, "highest_NQR_line_MHz": 2.4}, "F": {"Vzz_1e21_V_per_m2": 27.6, "asymmetry": 0.24}}}, "ground_state": {"method": "r²SCAN+rVV10", "program": "dft", "energy_above_hull_meV_per_atom": 234, "magnetic_order": "none"}, "notes_on_the_results": {"notes": ["By Löwdin's projections, O1's p orbital along the axis of Vzz holds 1.37 electrons, and the two across it 1.73 each on average; O2's p orbital along the axis of Vzz holds 1.80 electrons, and the two across it 1.49 each on average. These counts move charge from anions to cations, so they compare only between sites with like neighbours, and to about 0.03 electron. In our tests such counts followed large changes of a gradient, but not always those of about 10%.", "Where the asymmetry is near 1, Vzz's sign and axis say little.", "The remaining notes are on the crystal's structure and ground state.", "Its volume ends 8% smaller than in the measured structure from which it began. The calculation leaves out thermal and zero-point expansion."]}, "run_times": {"this_property": ["r²SCAN+rVV10 single point with electric field gradients (60 atoms, 80 k-points): 21 s on 16 vCPUs (Intel Xeon).", "r²SCAN+rVV10 single point (60 atoms, 80 k-points): 17 s on 16 vCPUs (AMD EPYC).", "Together these used 10 vCPU-minutes."]}}